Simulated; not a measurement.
{"step": "Ir(CH2CHCH2)(CO)2* → Ir(CO)2* + CH2CHCH2*", "face": "Ir(100)", "about": "Part of a network of reactions for the thermal atomic layer deposition of Ir on itself. The slab was cut from the crystal at rev-vdW-DF2's lattice (a = 3.859 Å), and is 7.7 Å thick, with its lowest 60% of atoms held. In rev-vdW-DF2 its surface energy is 22% above that of the lowest face that was tried, (111). In rev-vdW-DF2's tests of this slab with Cl, CO and an adatom, a finer k-mesh than the energies' moved an energy of adsorption by up to 0.009 eV (0.5%), a wider cell (where the site was the same) by 0.02 eV (0.9%), and more held layers by 0.06 eV (3.3%), where the percentages are of those energies' mean size. This face is as it was cut. A real clean Ir(100) takes on a denser, nearly hexagonal top layer, which many adsorbates undo, and which wasn't calculated.", "method": "Plane-wave PAW DFT in our DFT code. rev-vdW-DF2 made the structures and vibrations, from starts that learned potentials proposed, and r²SCAN+rVV10, optB88-vdW and RPBE are single points on those structures. optB88-vdW is close kin to rev-vdW-DF2, so their agreement shows little, and RPBE has no dispersion, so it binds large fragments too weakly. A star marks what is adsorbed. Each fragment is alone in its cell on a clean face, where a film that grows is crowded and rough. Energies are electronic, with no zero-point energy unless they say so. The slab is Ir80, with its lowest 48 atoms held, in a cell of 1.19 nm² by 25 Å, with a dipole correction. Its k-mesh is 2×2 shifted for structures and 3×3 shifted for energies, which are extrapolated from a Gaussian smearing of 0.2 eV. Each energy had a search for lower electronic states. rev-vdW-DF2's also tested for a magnet, and the other methods have spin only where it found one. Wavenumbers are with the slab held still, so by the reduced mass the stretch of a bond to one of its atoms is too low, by up to about half where that atom is much the lighter. Reactants and products are each at their lowest found, and apart, from runs that aren't among those timed here. Atoms count as bonded within 1.22 times the sum of their covalent radii plus 0.1 Å, and hollows of different stacking aren't told apart.", "search": "The learned potential PET-MAD began 32 scans, and refined the lowest, which it also tried at 24 other places. Another learned potential climbed from 32 copies of the lowest tops. DFT tried 2 of the lowest paths, and a lower one may exist. Moves between sites and conformers are taken to be faster than the step. One calculator jumped between all these structures, which is the likely cause of any warning on its trajectory's energy.", "known_errors": ["Against 15 barriers of small molecules on Ru, Rh, Ir and NiAl, derived from measurements (three are those of functionals that match molecular beams, one of them RPBE), the mean absolute error was 0.41 eV (46% of the mean size) in rev-vdW-DF2, 0.50 (55%) in r²SCAN+rVV10, 0.35 (39%) in optB88-vdW and 0.16 (18%) in RPBE. On average rev-vdW-DF2 put the 7 from the gas 0.56 eV (77%) too low, the 5 splittings on the surface 0.29 eV (31%) too low and the 3 recombinations 0.28 eV (22%) too high. In rev-vdW-DF2, 29 differences between them of over 0.2 eV (0.87 on average) were 58% off, and 86% had the right sign. So rev-vdW-DF2 missed our pass mark (0.2 eV and 25%, with differences under 50% off and 85% right in sign). RPBE met it. Trends between faces are barely tested. No measured case had a halogen, a precursor or a large ligand, or was on Mo or a silicide.", "In all 26 whole reactions that were checked against tabulated enthalpies (of metal halides, carbonyls and RuO₄), all four methods put the way from the gaseous precursor to the film too far uphill, by a mean 1.6 to 1.9 eV a molecule (47% to 57% of the mean size). Their spread doesn't show this error, and how it's shared among the steps is unknown.", "A random 162 steps were searched again on PET-MAD alone, about three times as hard and from another seed. In rev-vdW-DF2 its top was over 0.1 eV lower (about 14% of a typical barrier) in 24, and that much higher in 11. Only 10 of the lower ones were converged saddles that lead to the products, and those were at most 0.5 eV lower.", "As a test of the program alone, VASP made r²SCAN+rVV10 single points on the same structures for 1099 steps of smaller fragments without spin. Its barriers differed from our DFT code's by a mean 0.004 eV (0.6% of their mean size), and by at most 0.03."], "outcome": "The top is a saddle that was converged on DFT's forces, with a negative curvature along its mode. DFT relaxations from its two sides gave the structures before and after it. Those could stop at 0.05 eV/Å, so either may be a shelf and no true minimum. The Ir–C distance is already 2.73 Å in the minimum before this saddle, which is past what counts as a bond. DFT also followed that first stretch, and its top lies 0.06 eV lower in rev-vdW-DF2.", "top_above_the_reactants_eV": {"rev-vdW-DF2": 0.16, "r²SCAN+rVV10": 0.05, "optB88-vdW": 0.22, "RPBE": 0.23, "range": "0.18 eV, 109% of their mean size (0.17 eV without RPBE)"}, "reaction_energy_eV": {"rev-vdW-DF2": -0.34, "r²SCAN+rVV10": -0.35, "optB88-vdW": -0.36, "RPBE": -0.48, "range": "0.14 eV, 37% of their mean size (0.02 eV without RPBE)", "signs": "agree"}, "rates": {"about": "By transition-state theory, at kT/h over the highest in free energy of the top and the two sides, with no tunnelling, diffusion or count of equivalent paths. Where two fragments meet, a constant is per site, and is to be multiplied by both coverages. The adsorbate's atoms vibrate harmonically on a rigid slab, with imaginary modes and those under 50 cm⁻¹ raised to that, which understates the entropy of what is loosely bound.", "°C": [200, 300, 400], "forward": {"rev-vdW-DF2_zero_point_change_to_the_top_eV": -0.07, "rev-vdW-DF2_prefactor_over_the_top_at_300_°C_per_s": "6.2e+12", "log10_rate_constant_per_s": {"rev-vdW-DF2": [11.8, 12.0, 12.2], "r²SCAN+rVV10": [13.0, 13.0, 13.0], "optB88-vdW": [11.3, 11.5, 11.7], "RPBE": [11.1, 11.5, 11.7], "range": [1.9, 1.5, 1.3], "range_without_RPBE": [1.7, 1.5, 1.3]}}, "backward": {"rev-vdW-DF2_zero_point_change_to_the_top_eV": -0.07, "rev-vdW-DF2_prefactor_over_the_top_at_300_°C_per_s": "2.7e+12", "log10_rate_constant_per_s": {"rev-vdW-DF2": [7.8, 8.7, 9.2], "r²SCAN+rVV10": [8.9, 9.6, 10.0], "optB88-vdW": [7.0, 8.0, 8.7], "RPBE": [5.7, 6.9, 7.7], "range": [3.2, 2.7, 2.3], "range_without_RPBE": [1.9, 1.6, 1.3]}}}, "in_rev-vdW-DF2": {"apart": {"Ir(CH2CHCH2)(CO)2*": "Ir to 4 Ir; C to 1 Ir (×3)", "Ir(CO)2*": "Ir to 4 Ir", "CH2CHCH2*": "C to 1 Ir (×3)"}, "along_the_path": {"before": {"eV_against_the_top_on_the_structures_mesh": -0.06, "parting_Ir1–C7_Å": 2.73, "bonded": "Ir to 4 Ir; C to 2 Ir; C to 1 Ir (×2)"}, "top": {"eV_against_the_top_on_the_structures_mesh": 0.0, "parting_Ir1–C7_Å": 3.09, "bonded": "Ir to 4 Ir; C to 2 Ir; H to 1 Ir; C to 1 Ir (×2)"}, "after": {"eV_against_the_top_on_the_structures_mesh": -0.04, "parting_Ir1–C7_Å": 3.29, "bonded": "Ir to 4 Ir; C to 2 Ir (×2); H to 1 Ir (×2); C to 1 Ir"}}, "at_the_top": {"bonds_to_the_slab_Å": {"Ir1–Ir(s)": [2.6, 2.7, 2.7, 2.78], "C2–Ir(s)": [2.17, 2.35], "H3–Ir(s)": [1.88], "C5–Ir(s)": [2.28], "C7–Ir(s)": [2.13]}, "own_bonds_Å": {"C2–H3": 1.18, "C2–C5": 1.44, "C5–C7": 1.47, "Ir1–C10": 1.88, "C10–O11": 1.16, "Ir1–C12": 1.88, "C12–O13": 1.16}, "bader_charge_e": -0.17, "bader_charges_e": {"Ir1": 0.3, "C2": -0.2, "C5": -0.06, "C7": -0.14, "C10": 0.94, "O11": -1.1, "C12": 0.94, "O13": -1.1}, "work_function_eV": {"clean": 5.81, "with_it": 5.25}, "d_band_centre_of_the_bonded_atoms_when_clean_eV": -2.02, "largest_move_of_a_slab_atom_Å": 0.12, "wavenumbers_cm-1": "64i 31 50 55 79 84 91 127 152 185 327 377 382 400 427 467 476 480 485 496 660 733 846 910 937 1032 1087 1115 1133 1318 1357 1385 1966 2000 2158 2541 2908 3054 3067", "structure_Å": "Ir1 0.00 0.00 1.90; C2 -4.43 2.77 1.83; H3 -4.19 3.92 1.91; H4 -5.38 2.60 2.34; C5 -3.30 1.94 2.12; H6 -3.46 1.05 2.74; C7 -1.92 2.41 1.98; H8 -1.22 2.05 2.74; H9 -1.85 3.55 2.00; C10 -0.75 -1.31 3.02; O11 -1.15 -2.13 3.73; C12 1.42 0.62 2.97; O13 2.32 0.93 3.63; Ir(s) -1.51 -1.26 0.05; Ir(s) -1.49 1.50 0.10; Ir(s) 1.26 -1.28 0.02; Ir(s) 1.24 1.50 0.03; Ir(s) -4.27 1.46 0.11; Ir(s) -4.28 4.31 0.07"}}, "run_times": ["a search for a fragment's poses with the learned potential PET-MAD (93 atoms): 1,046 s on 16 vCPUs (AMD EPYC).", "a search for a step's saddles with the learned potential PET-MAD (93 atoms): 2,006 s on 16 vCPUs (AMD EPYC).", "rev-vdW-DF2 search for a saddle and its ends in our DFT code, with the learned potential PET-MAD choosing the steps, 3 runs (93 atoms): 578 to 3,057 s each on 16 vCPUs (AMD EPYC, Intel Xeon).", "rev-vdW-DF2 relaxation of a slab in our DFT code (80 atoms): 58 s on 16 vCPUs (Intel Xeon).", "rev-vdW-DF2 single point on a slab in our DFT code, with a search for lower electronic states, 3 runs (80 to 93 atoms): 29 to 641 s each on 16 vCPUs (AMD EPYC).", "r²SCAN+rVV10 single point on a slab in our DFT code, with a search for lower electronic states, 2 runs (80 to 93 atoms): 193 to 265 s each on 16 vCPUs (AMD EPYC).", "optB88-vdW single point on a slab in our DFT code, with a search for lower electronic states, 2 runs (80 to 93 atoms): 49 to 150 s each on 16 vCPUs (AMD EPYC, Intel Xeon).", "RPBE single point on a slab in our DFT code, with a search for lower electronic states, 2 runs (80 to 93 atoms): 51 to 56 s each on 16 vCPUs (AMD EPYC).", "searches for saddles and their ends with a learned potential, and not DFT (93 atoms): 27 s on one shared H100.", "rev-vdW-DF2 force constants of an adsorbate by finite differences in our DFT code, 3 runs (93 atoms): 476 to 752 s each on 16 vCPUs (AMD EPYC)."]}